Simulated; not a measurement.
{"subject": "Diffusion of one Al adatom at an A step (with a square microfacet) of Ru(0001)", "series": ["Adatoms at an A step (with a square microfacet) of Ru(0001), in which the adatom changes", "Al adatoms at an A step (with a square microfacet) of metals' close-packed faces, in which the substrate's metal changes"], "substrate": "The cell has Ru₁₀₈ and one adatom, in 8.07 × 19.12 Å at 90°, and is 24.5 Å high. It was cut from the hcp crystal (a = 2.691 Å in PBEsol, and r²SCAN+rVV10's c/a of 1.577), with close-packed rows along x, and its lowest 54 atoms are held. The slab is the vicinal (1 0 -1 8) face, whose straight steps have no kinks and lie only four or five rows apart. The clean slab was relaxed in each semilocal method, also from one random shake, which found nothing lower by over 0.02 eV. No other reconstruction was tried, whatever the real face does.", "method": {"PBEsol": "Plane-wave PAW in the DFT code, with a cutoff of 420 eV (the middle of a smooth one), 4 × 2 k-points shifted off Γ, Gaussian smearing of 0.15 eV extrapolated to zero, and a dipole correction. Sites and saddles were run without spin, unless a test of each found a lower magnetic state. Each site and saddle is converged to 0.03 eV/Å on DFT's own forces, and each saddle's DFT curvature along its path is negative or nearly zero, unless a doubt says otherwise. Forces had an SCF tolerance of 1e-6 eV an atom, which is looser than the default. Each energy had the default, and the program's search for lower electronic states. In a magnetic slab that search keeps the order of the slab's moments.", "r²SCAN+rVV10": "Converged in the same way at its own lattice constant (+0.2%), with a cutoff of 450 eV. Its points began at PBEsol's, and it had no search of its own for other sites or paths.", "RPBE": "Converged in the same way at its own lattice constant (+1.6%), with a cutoff of 420 eV. Its points began at PBEsol's, and it had no search of its own for other sites or paths.", "search": "The learned potential PET-MAD-S v1.6.0 and then PET-OMAD-S v1.0.0, corrected to this case's 42 PBEsol points, proposed the structures. From 18 unlike places it found 7 sites and traced 4 paths between sites, and 2 exchanges with one surface atom, of which DFT followed the lowest if it came within about 0.6 eV of the hops. Every energy here is DFT's, but which sites a saddle joins, and the stability of each point in other directions, rest on that corrected potential.", "left_out": "The energies have no zero-point or thermal part, and no spin–orbit coupling. The cell is neutral, and the surface has no defects but those named."}, "known_errors": ["Against 5 measured barriers along steps, r²SCAN+rVV10's median error is 35% (0.27 eV), and against 10 measured Ehrlich–Schwoebel barriers it is 0.15 eV (120% of their mean size), with 0.68 eV the worst. PBEsol's are 39% and 136%, and RPBE's 30% and 98%. Always guessing the median measured value would err by 18% and 0.05 eV (44%), so both miss our marks. It was noticed afterwards that one measured descent probably counts from a trap at the step's brink. Counted so, r²SCAN+rVV10's median error falls to 0.10 eV (85%), which still misses. Real steps have kinks, at which descent can be easier. On flat faces, mostly of metals, r²SCAN+rVV10's barriers have a median error of 26% against 87 measurements, which misses our mark of 20%.", "Against 26 measured adsorption energies of metal atoms, nearly all on metals, r²SCAN+rVV10's median error is 26% (0.53 eV; always guessing the measured median gives 15%), and it binds too strongly in 21. That misses our mark of 10%.", "A harder search from other starts, begun on another potential, was made for 7 random cases of this sort (1 slower one had not ended, and may do worse). It changed none of 27 barriers by over 0.03 eV, and 1 more had a value in only one of the searches. Rearranged structures are only met by chance, and it met one over 0.1 eV below the usual search's lowest in none of those cases.", "In 4 random cases at steps, one more layer with a finer k-mesh and more vacuum changed barriers by a mean of 0.02 eV (4% of their mean size) and at most 0.05 eV, and adsorption energies by a mean of 0.01 eV (1% or less of their mean size) and at most 0.01 eV. It changed one case's Ehrlich–Schwoebel barriers by more, from +0.09 to -0.06 eV by a hop, and from -0.07 to -0.16 by exchange. Wider terraces weren't tried. "], "meanings": "An adsorption energy is from the clean slab and the free atom, and is negative where the atom binds. The terrace's hop runs along the step, between the first and second rows behind the edge's own. A barrier for descending counts from the lowest site at the brink, or from the terrace's if the brink has none. An Ehrlich–Schwoebel barrier is the descent's saddle less that of the terrace's hop. In an exchange the adatom takes the place of an atom of the edge, and pushes it out to the step's foot. Exchange on the terrace and along the foot isn't covered, though on some (100) faces it is the terrace's easier move.", "doubts": ["Some of these results are doubtful; see the notes after them."], "energies_eV": {"barrier for hopping on the terrace": {"PBEsol": 0.192, "r²SCAN+rVV10": 0.208, "RPBE": 0.182}, "barrier for hopping along the step's foot": {"PBEsol": 0.658, "r²SCAN+rVV10": 0.681, "RPBE": 0.628}, "barrier for descending by a hop": {"PBEsol": 0.351, "r²SCAN+rVV10": 0.357, "RPBE": 0.293}, "Ehrlich–Schwoebel barrier, by a hop": {"PBEsol": 0.397, "r²SCAN+rVV10": 0.421, "RPBE": 0.328}, "barrier for descending by exchange": {"PBEsol": 0.596, "r²SCAN+rVV10": 0.515, "RPBE": 0.457}, "Ehrlich–Schwoebel barrier, by exchange": {"PBEsol": 0.642, "r²SCAN+rVV10": 0.579, "RPBE": 0.492}, "energy at the step's foot, from the terrace": {"PBEsol": -1.212, "r²SCAN+rVV10": -1.195, "RPBE": -1.087}, "adsorption energy at the step's foot": {"PBEsol": -5.625, "r²SCAN+rVV10": -5.61, "RPBE": -4.744}}, "agreement_between_methods": ["The barrier for hopping along the step's foot spans 0.053 eV among these 3 methods, or 8% of their mean size.", "The adsorption energy at the step's foot spans 0.881 eV among these 3 methods, or 17% of their mean size.", "Of descent by a hop and descent by exchange, descent by a hop is lower in PBEsol, r²SCAN+rVV10 and RPBE.", "They agree on the sign of each energy that more than one of them gives."], "rates_per_second": {"about": "At 25, 100, 250 and 400 °C, for crossing one copy of that saddle from the site that its barrier counts from, by transition-state theory with no tunnelling or recrossing. Every method takes PBEsol's prefactors, which treat the adatom alone, on a held slab, as a quantum harmonic oscillator. The prefactors haven't been checked against measurements, and an error of 0.1 eV in a barrier changes a rate 49-fold at 25 °C and 5.6-fold at 400 °C.", "hopping on the terrace": {"prefactor": "3.8e12, 3.7e12, 3.7e12, 3.7e12 (from vibrations of 4.7, 4.7 and 9.0 THz at the site, and 6.1 and 9.0 THz across the saddle)", "PBEsol": "2.1e9, 9.5e9, 5.3e10, 1.4e11", "r²SCAN+rVV10": "1.1e9, 5.8e9, 3.7e10, 1.0e11", "RPBE": "3.1e9, 1.3e10, 6.6e10, 1.6e11", "fastest_over_slowest": "2.8, 2.2, 1.8, 1.6"}, "hopping along the step's foot": {"prefactor": "6.7e12, 6.6e12, 6.5e12, 6.5e12 (from vibrations of 5.8, 6.4 and 8.6 THz at the site, and 5.2 and 9.4 THz across the saddle)", "PBEsol": "5.0e1, 8.6e3, 3.0e6, 7.7e7", "r²SCAN+rVV10": "2.1e1, 4.2e3, 1.8e6, 5.2e7", "RPBE": "1.6e2, 2.2e4, 5.8e6, 1.3e8", "fastest_over_slowest": "7.9, 5.2, 3.2, 2.5"}, "descending by a hop": {"prefactor": "3.9e12, 3.9e12, 3.8e12, 3.8e12 (from vibrations of 4.0, 5.0 and 9.1 THz at the site, and 5.4 and 8.9 THz across the saddle)", "PBEsol": "4.5e6, 7.0e7, 1.6e9, 9.0e9", "r²SCAN+rVV10": "3.6e6, 5.8e7, 1.4e9, 8.1e9", "RPBE": "4.3e7, 4.3e8, 5.8e9, 2.5e10", "fastest_over_slowest": "12, 7.3, 4.1, 3"}, "descending by exchange": {"prefactor": "3.8e12, 3.7e12, 3.7e12, 3.7e12 (assumed to be that for hopping on the terrace, so these rates may be tenfold off or more)", "PBEsol": "3.2e2, 3.3e4, 6.8e6, 1.3e8", "r²SCAN+rVV10": "7.4e3, 4.1e5, 4.1e7, 5.2e8", "RPBE": "7.1e4, 2.5e6, 1.5e8, 1.4e9", "fastest_over_slowest": "2.2e2, 75, 22, 11"}}, "sites_and_saddles_in_PBEsol": {"terrace site": {"nearest_neighbours_A": "3 Ru at 2.47", "distance_beyond_the_edge's_row_A": -2.98, "height_over_the_edge's_row_A": 1.91, "most_displaced_atom_of_the_slab": "Ru, by 0.07 Å", "adatom's_Bader_charge_e": 1.03, "adatom's_Hirshfeld_moment_muB": 0.0, "change_in_the_work_function_eV": -0.2, "atoms_around_the_adatom_A": "Al 0.00 0.00 0.00; Ru 0.00 -1.21 -2.16; Ru -1.41 1.20 -1.64; Ru 1.41 1.20 -1.64; Ru 0.00 3.37 -1.20; Ru -2.70 -1.13 -2.16; Ru 2.70 -1.13 -2.17; Ru 0.00 0.85 -3.83"}, "saddle on the terrace": {"energy_over_the_terrace_site_eV": 0.192, "nearest_neighbours_A": "2 Ru at 2.41, 1 Ru at 2.87", "distance_beyond_the_edge's_row_A": -3.45, "height_over_the_edge's_row_A": 1.96, "most_displaced_atom_of_the_slab": "Ru, by 0.09 Å", "adatom's_Bader_charge_e": 0.98, "adatom's_Hirshfeld_moment_muB": 0.0, "change_in_the_work_function_eV": -0.22, "adatom's_rough_share_of_the_motion_along_the_path": 0.98, "atoms_around_the_adatom_A": "Al 0.00 0.00 0.00; Ru -0.88 -0.72 -2.13; Ru 0.56 1.73 -1.59; Ru 1.85 -0.65 -2.08; Ru -2.17 1.65 -1.59; Ru 0.51 -2.92 -2.63; Ru 3.22 1.66 -1.61; Ru -0.84 3.85 -1.15; Ru -0.83 1.34 -3.79; Ru -3.54 -0.65 -2.12"}, "site at the brink": {"energy_over_the_terrace_site_eV": 0.238, "nearest_neighbours_A": "1 Ru at 2.44, 2 Ru at 2.50", "distance_beyond_the_edge's_row_A": -0.72, "height_over_the_edge's_row_A": 1.9, "most_displaced_atom_of_the_slab": "Ru, by 0.11 Å", "adatom's_Bader_charge_e": 1.0, "adatom's_Hirshfeld_moment_muB": 0.0, "change_in_the_work_function_eV": -0.17, "atoms_around_the_adatom_A": "Al 0.00 0.00 0.00; Ru 0.00 -1.11 -2.17; Ru -1.39 1.22 -1.68; Ru 1.40 1.22 -1.68; Ru -2.69 -1.02 -2.16; Ru 2.69 -1.02 -2.16; Ru 0.00 0.92 -3.79"}, "saddle of the descent by a hop": {"energy_over_the_terrace_site_eV": 0.589, "nearest_neighbours_A": "2 Ru at 2.42", "distance_beyond_the_edge's_row_A": 0.68, "height_over_the_edge's_row_A": 1.88, "most_displaced_atom_of_the_slab": "Ru, by 0.06 Å", "adatom's_Bader_charge_e": 0.9, "adatom's_Hirshfeld_moment_muB": 0.0, "change_in_the_work_function_eV": -0.2, "adatom's_rough_share_of_the_motion_along_the_path": 0.99, "atoms_around_the_adatom_A": "Al 0.00 0.00 0.00; Ru -1.39 -0.26 -1.96; Ru 1.39 -0.26 -1.96; Ru 0.00 -2.37 -2.44; Ru 0.00 -0.43 -4.11; Ru -1.34 1.87 -3.57; Ru 1.34 1.87 -3.57"}, "saddle of the descent by exchange": {"energy_over_the_terrace_site_eV": 0.834, "nearest_neighbours_A": "1 Ru at 2.37, 1 Ru at 2.40, 2 Ru at 2.66", "distance_beyond_the_edge's_row_A": -0.6, "height_over_the_edge's_row_A": 1.28, "most_displaced_atom_of_the_slab": "Ru, by 1.30 Å, with its neighbours 1 Ru at 2.37, 1 Al at 2.37, 1 Ru at 2.38, 1 Ru at 2.68 Å", "adatom's_Bader_charge_e": 1.22, "adatom's_Hirshfeld_moment_muB": 0.0, "change_in_the_work_function_eV": -0.08, "adatom's_rough_share_of_the_motion_along_the_path": 0.31, "atoms_around_the_adatom_A": "Al 0.00 0.00 0.00; Ru 1.14 1.90 -0.84; Ru -1.01 -1.48 -1.60; Ru 1.74 -1.31 -1.53; Ru -2.28 0.88 -1.07; Ru -0.90 0.68 -3.19; Ru 3.25 0.85 -1.07; Ru 1.74 0.70 -3.16; Ru 0.40 -1.60 -3.73; Ru 0.38 3.03 -2.78; Ru -3.62 -1.30 -1.59; Ru 0.41 -3.60 -2.08"}, "site at the step's foot": {"energy_over_the_terrace_site_eV": -1.212, "nearest_neighbours_A": "2 Ru at 2.52, 2 Ru at 2.63, 1 Ru at 2.65", "distance_beyond_the_edge's_row_A": 2.26, "height_over_the_edge's_row_A": -0.04, "most_displaced_atom_of_the_slab": "Ru, by 0.07 Å", "adatom's_Bader_charge_e": 1.21, "adatom's_Hirshfeld_moment_muB": 0.0, "change_in_the_work_function_eV": -0.04, "atoms_around_the_adatom_A": "Al 0.00 0.00 0.00; Ru 1.39 -0.13 -2.10; Ru -1.39 -0.13 -2.10; Ru 1.34 -2.22 -0.43; Ru -1.35 -2.21 -0.43; Ru 0.00 2.14 -1.55; Ru 0.00 -2.41 -2.56; Ru 2.70 2.14 -1.60; Ru -2.70 2.14 -1.60; Ru 0.00 1.10 -3.94"}, "saddle along the step's foot": {"energy_over_the_terrace_site_eV": -0.554, "nearest_neighbours_A": "1 Ru at 2.39, 1 Ru at 2.61, 2 Ru at 2.76", "distance_beyond_the_edge's_row_A": 2.66, "height_over_the_edge's_row_A": -0.01, "most_displaced_atom_of_the_slab": "Ru, by 0.17 Å", "adatom's_Bader_charge_e": 1.03, "adatom's_Hirshfeld_moment_muB": 0.0, "change_in_the_work_function_eV": -0.07, "adatom's_rough_share_of_the_motion_along_the_path": 0.98, "atoms_around_the_adatom_A": "Al 0.00 0.00 0.00; Ru 0.00 -0.55 -2.32; Ru 0.00 -2.55 -0.54; Ru 1.34 1.74 -1.68; Ru -1.34 1.74 -1.68; Ru 2.69 -0.49 -2.16; Ru -2.69 -0.49 -2.16; Ru 2.69 -2.58 -0.57; Ru -2.69 -2.58 -0.57; Ru 1.34 -2.80 -2.69; Ru -1.34 -2.80 -2.69"}}, "clean_surface": {"work_function_eV": {"PBEsol": 4.84, "r²SCAN+rVV10": 4.81, "RPBE": 4.54}, "largest_Hirshfeld_moment_of_an_atom_muB": {"PBEsol": 0.0, "r²SCAN+rVV10": 1.0, "RPBE": 0.0}}, "free_atom": {"moment_muB": {"PBEsol": 1.0, "r²SCAN+rVV10": 1.0, "RPBE": 1.0}}, "notes_on_the_results": {"doubts": ["The clean slab is magnetic in r²SCAN+rVV10 (up to 1.00 μB on an atom), but not in PBEsol and RPBE. That magnetism may be an error of the functional, which its values then carry."]}, "run_times": ["r²SCAN+rVV10 relaxation of a bulk metal in the DFT code (2 atoms): 12 s on 8 vCPUs (AMD EPYC).", "r²SCAN+rVV10 relaxation of a clean slab (108 atoms): 6,406 s on 16 vCPUs (AMD EPYC).", "PBEsol relaxation of a bulk metal in the DFT code (2 atoms): 8 s on 8 vCPUs (AMD EPYC).", "PBEsol relaxation of a clean slab, 2 runs (108 atoms): 129 to 625 s each on 16 vCPUs (AMD EPYC).", "search for sites and paths on the learned potential PET-MAD-S v1.6.0 (109 atoms): 315 s on 8 vCPUs (AMD EPYC).", "PBEsol single points that steer the search in the DFT code, 4 runs (109 atoms): 95 to 583 s each on 16 vCPUs (AMD EPYC, AMD EPYC 9755, Intel Xeon, Intel Xeon 6975P-C).", "search for sites and paths on the learned potential PET-OMAD-S v1.0.0, corrected to the DFT points so far, 3 runs (109 atoms): 233 to 352 s each on 8 vCPUs (AMD EPYC, Intel Xeon).", "PBEsol points that settle a minimum, and its search for lower states, in the DFT code, 4 runs (109 atoms): 629 to 1,344 s each on 16 vCPUs (AMD EPYC, Intel Xeon).", "PBEsol points that settle a saddle, and its search for lower states, in the DFT code, 4 runs (109 atoms): 702 to 1,151 s each on 16 vCPUs (AMD EPYC, AMD EPYC 9755, Intel Xeon 6975P-C).", "PBEsol single point of a clean slab, with the search for lower states, in the DFT code (108 atoms): 435 s on 16 vCPUs (AMD EPYC).", "PBEsol states of a free atom in the DFT code (1 atoms): 65 s on 8 vCPUs (AMD EPYC).", "PBEsol single points for the adatom's vibrations in the DFT code, 6 runs (109 atoms): 507 to 917 s each on 16 vCPUs (AMD EPYC 9755, Intel Xeon).", "r²SCAN+rVV10 single point of a clean slab, with the search for lower states, in the DFT code (108 atoms): 4,851 s on 16 vCPUs (AMD EPYC).", "r²SCAN+rVV10 states of a free atom in the DFT code (1 atoms): 222 s on 8 vCPUs (AMD EPYC).", "r²SCAN+rVV10 points that settle a minimum, and its search for lower states, in the DFT code, 3 runs (109 atoms): 2,744 to 4,044 s each on 32 vCPUs (AMD EPYC, Intel Xeon).", "r²SCAN+rVV10 points that settle a saddle, and its search for lower states, in the DFT code, 4 runs (109 atoms): 3,195 to 4,862 s each on 32 vCPUs (AMD EPYC).", "RPBE relaxation of a bulk metal in the DFT code (2 atoms): 8 s on 8 vCPUs (AMD EPYC).", "RPBE relaxation of a clean slab, 2 runs (108 atoms): 229 to 538 s each on 16 vCPUs (AMD EPYC).", "RPBE single point of a clean slab, with the search for lower states, in the DFT code (108 atoms): 675 s on 16 vCPUs (AMD EPYC).", "RPBE states of a free atom in the DFT code (1 atoms): 41 s on 8 vCPUs (AMD EPYC).", "RPBE points that settle a minimum, and its search for lower states, in the DFT code, 3 runs (109 atoms): 680 to 1,608 s each on 16 vCPUs (AMD EPYC, AMD EPYC 9755).", "RPBE points that settle a saddle, and its search for lower states, in the DFT code, 4 runs (109 atoms): 644 to 1,845 s each on 16 vCPUs (AMD EPYC, Intel Xeon, Intel Xeon 6975P-C)."]}